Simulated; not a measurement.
{"formula": "Mg5AgAu4", "space_group": "P4/mmm", "property": "Mössbauer parameters", "of": {"nucleus": "197Au"}, "method": {"name": "r²SCAN", "program": "dft", "known_error": "Those of linear gold(I) were 11 to 38% too small, and those of square-planar gold(III) up to 1.9 mm/s off, most of all where the measured one is near zero."}, "notes": ["Spin–orbit coupling is left out, which can move the gradients at and beside Au. In our tests it moved some heavy elements' by next to nothing, and Bi's in Bi₂Se₃ by over half.", "The line was fitted to shifts from −1.47 to +2.45 mm/s, so one outside that range may be further off."], "caution": "Some of these results are doubtful; see the notes after them.", "values": {"sites": {"Au1": {"isomer_shift_mm_per_s": null, "quadrupole_splitting_mm_per_s": -0.1}, "Au2": {"isomer_shift_mm_per_s": null, "quadrupole_splitting_mm_per_s": -0.06}}}, "structure": {"cell": {"a": 3.283, "c": 16.317}, "sites": [["Mg", "1a", 0, 0, 0], ["Mg", "2g", 0, 0, 0.1989], ["Mg", "2g", 0, 0, 0.3963], ["Ag", "1d", 0.5, 0.5, 0.5], ["Au", "2h", 0.5, 0.5, 0.0996], ["Au", "2h", 0.5, 0.5, 0.2993]], "relaxed_in": "r²SCAN", "starting_structure": "a calculated one from the Alexandria database"}, "ground_state": {"method": "r²SCAN", "program": "dft", "energy_above_hull_meV_per_atom": 7, "magnetic_order": "none"}, "notes_on_the_results": {"notes": ["The parameters are for atoms at rest. Velocities are for the γ ray of 77.3 keV. The splitting has the sign of eQVzz, for the ground level's tabulated quadrupole moment Q of +547 mb (Stone, IAEA, INDC(NDS)-0833, 2021). A site's number counts its element's sites in the structure's order.", "At Au1 the isomer shift comes out as +4.32 mm/s.", "At Au1, a coarser mesh of k-points changes the quadrupole splitting by 0.05 mm/s.", "So its gradient, in 10²¹ V/m², isn't given as a value: Vzz = −0.90 along c and η = 0.", "At Au2 the isomer shift comes out as +4.35 mm/s.", "At Au2, a coarser mesh of k-points changes the quadrupole splitting by 0.04 mm/s.", "So its gradient, in 10²¹ V/m², isn't given as a value: Vzz = −0.60 along c and η = 0.", "By Löwdin's projections in the DFT code, Au1's d orbitals hold 9.83 electrons, and dxy + dx²−y² − (dxz + dyz)/2 − dz² is 0.00, with z along the axis of Vzz; Au2's d orbitals hold 9.83 electrons, and dxy + dx²−y² − (dxz + dyz)/2 − dz² is 0.00, with z along the axis of Vzz. These counts move charge from anions to cations, so they compare only between sites with like neighbours, and to about 0.03 electron. A positive imbalance makes Vzz more positive, but uneven p orbitals, which aren't counted, often outweigh it.", "The isomer shift is against a source in Pt, from the density at the nucleus by a straight line that is fitted to the measured shifts of 12 sites. It misses those by nearly a fifth of their range, so the shift isn't given as a value."]}, "run_times": {"this_property": ["r²SCAN single point with electric field gradients (10 atoms, 2,352 k-points): 72 s on 4 vCPUs (Intel Xeon).", "r²SCAN single point with electric field gradients on a coarser k-mesh as a check (10 atoms, 1,176 k-points): 60 s on 4 vCPUs (Intel Xeon).", "r²SCAN single point (10 atoms, 484 k-points): 22 s on 4 vCPUs (AMD EPYC).", "Together these used 10 vCPU-minutes."]}}